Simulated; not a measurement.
{"formula": "Pb3Zn3V2TeO14", "space_group": "P321", "property": "shifts of the vibrations at Γ with pressure", "method": {"name": "harmonic modes at Γ, from force constants by perturbation theory in r²SCAN, in cells with 2% less and more volume, with the shape and atoms relaxed", "program": "The DFT code, with our own scripts for the modes and their slopes", "known_error": "In our tests on 14 insulators without moments, half of 62 measured slopes, all under 10 cm⁻¹ per GPa, were met within 0.4, and nine in ten within 1.1."}, "notes": ["A Grüneisen parameter is −d ln ν/d ln V, and a slope is that times the frequency over the bulk modulus, both at zero pressure and 0 K.", "Under 50 cm⁻¹ neither a Grüneisen parameter nor a slope counts as a value, since a small error in the forces can change them much.", "In our tests, two codes' Grüneisen parameters differed by up to 0.15 for lines above 170 cm⁻¹, and mostly by up to 0.4 for those from 90 to 150, and none under 90 was compared. For a line near 90 cm⁻¹ that pressure softens fast, they were −5.9 and −4.4.", "Polar modes are taken at their transverse frequencies.", "Wavevectors q are in the reciprocal axes of the conventional cell.", "The vibrations are calculated without spin–orbit coupling, which can shift them with such heavy atoms.", "The remaining notes are on the crystal's structure and ground state.", "In our tests on thirteen oxides of pentavalent V, the gap in r²SCAN was from 13% narrower than the measured one to 30% wider, and more often wider.", "With spin–orbit coupling a gap in r²SCAN is usually too narrow, so it needn't be nearer the real one than the gap without."], "caution": "Some of these results are doubtful; see the notes after them.", "structure": {"cell": {"a": 8.637, "c": 5.189}, "sites": [["Pb", "3e", 0.393, 0, 0], ["Zn", "3f", 0.7572, 0, 0.5], ["V", "2d", "1/3", "2/3", 0.5492], ["Te", "1a", 0, 0, 0], ["O", "2d", "1/3", "2/3", 0.2263], ["O", "6g", 0.0873, 0.2101, 0.2131], ["O", "6g", 0.1917, 0.7355, 0.6714]], "relaxed_in": "r²SCAN", "starting_structure": "a measured one from the Crystallography Open Database"}, "values": {"highest_mode_slope_cm-1_per_GPa": -0.1, "highest_mode_gruneisen_parameter": 0.0, "least_gruneisen_parameter_of_modes_from_50_cm-1": -2.2, "modes": [{"frequency_cm-1": 21, "symmetry": "E", "allowed_in": "Raman and infrared", "gruneisen_parameter": null, "slope_cm-1_per_GPa": null, "kinetic_energy_and_motion": "Pb 73%, O 17%"}, {"frequency_cm-1": 29, "symmetry": "A2", "allowed_in": "infrared", "gruneisen_parameter": null, "slope_cm-1_per_GPa": null, "kinetic_energy_and_motion": "O 78%; turns VO₄ groups"}, {"frequency_cm-1": 52, "symmetry": "E", "allowed_in": "Raman and infrared", "gruneisen_parameter": 2.6, "slope_cm-1_per_GPa": 2.0, "kinetic_energy_and_motion": "Pb 90%"}, {"frequency_cm-1": 73, "symmetry": "A2", "allowed_in": "infrared", "gruneisen_parameter": 0.4, "slope_cm-1_per_GPa": 0.4, "kinetic_energy_and_motion": "Pb 79%"}, {"frequency_cm-1": 81, "symmetry": "E", "allowed_in": "Raman and infrared", "gruneisen_parameter": 0.6, "slope_cm-1_per_GPa": 0.7, "kinetic_energy_and_motion": "Pb 43%, O 24%, V 15%"}, {"frequency_cm-1": 88, "symmetry": "A1", "allowed_in": "Raman", "gruneisen_parameter": -2.2, "slope_cm-1_per_GPa": -2.9, "kinetic_energy_and_motion": "Pb 77%, O 17%"}, {"frequency_cm-1": 88, "symmetry": "A2", "allowed_in": "infrared", "gruneisen_parameter": 1.3, "slope_cm-1_per_GPa": 1.7, "kinetic_energy_and_motion": "Pb 42%, O 23%, Te 23%"}, {"frequency_cm-1": 92, "symmetry": "E", "allowed_in": "Raman and infrared", "gruneisen_parameter": -0.1, "slope_cm-1_per_GPa": -0.1, "kinetic_energy_and_motion": "O 49%, Zn 29%, V 16%"}, {"frequency_cm-1": 104, "symmetry": "A1", "allowed_in": "Raman", "gruneisen_parameter": 0.2, "slope_cm-1_per_GPa": 0.4, "kinetic_energy_and_motion": "O 64%, V 22%"}, {"frequency_cm-1": 109, "symmetry": "E", "allowed_in": "Raman and infrared", "gruneisen_parameter": 0.3, "slope_cm-1_per_GPa": 0.4, "kinetic_energy_and_motion": "Zn 43%, O 34%, Pb 15%"}, {"frequency_cm-1": 119, "symmetry": "A2", "allowed_in": "infrared", "gruneisen_parameter": 0.7, "slope_cm-1_per_GPa": 1.3, "kinetic_energy_and_motion": "O 45%, V 21%"}, {"frequency_cm-1": 131, "symmetry": "E", "allowed_in": "Raman and infrared", "gruneisen_parameter": 0.8, "slope_cm-1_per_GPa": 1.5, "kinetic_energy_and_motion": "O 55%, Zn 30%"}, {"frequency_cm-1": 157, "symmetry": "E", "allowed_in": "Raman and infrared", "gruneisen_parameter": -0.4, "slope_cm-1_per_GPa": -1.0, "kinetic_energy_and_motion": "O 57%, Te 20%"}, {"frequency_cm-1": 161, "symmetry": "A1", "allowed_in": "Raman", "gruneisen_parameter": -1.0, "slope_cm-1_per_GPa": -2.5, "kinetic_energy_and_motion": "O 64%, V 19%"}, {"frequency_cm-1": 163, "symmetry": "A2", "allowed_in": "infrared", "gruneisen_parameter": 0.3, "slope_cm-1_per_GPa": 0.8, "kinetic_energy_and_motion": "O 47%, Zn 41%"}, {"frequency_cm-1": 176, "symmetry": "A1", "allowed_in": "Raman", "gruneisen_parameter": 0.76, "slope_cm-1_per_GPa": 2.0, "kinetic_energy_and_motion": "Zn 73%"}, {"frequency_cm-1": 196, "symmetry": "A2", "allowed_in": "infrared", "gruneisen_parameter": 0.11, "slope_cm-1_per_GPa": 0.3, "kinetic_energy_and_motion": "Zn 59%, O 30%"}, {"frequency_cm-1": 198, "symmetry": "E", "allowed_in": "Raman and infrared", "gruneisen_parameter": 0.56, "slope_cm-1_per_GPa": 1.7, "kinetic_energy_and_motion": "Zn 70%, O 23%"}, {"frequency_cm-1": 219, "symmetry": "E", "allowed_in": "Raman and infrared", "gruneisen_parameter": 0.28, "slope_cm-1_per_GPa": 0.9, "kinetic_energy_and_motion": "O 55%, Zn 31%"}, {"frequency_cm-1": 223, "symmetry": "E", "allowed_in": "Raman and infrared", "gruneisen_parameter": 0.54, "slope_cm-1_per_GPa": 1.9, "kinetic_energy_and_motion": "O 80%"}, {"frequency_cm-1": 252, "symmetry": "E", "allowed_in": "Raman and infrared", "gruneisen_parameter": 0.91, "slope_cm-1_per_GPa": 3.5, "kinetic_energy_and_motion": "O 79%, Zn 15%"}, {"frequency_cm-1": 282, "symmetry": "A1", "allowed_in": "Raman", "gruneisen_parameter": -0.39, "slope_cm-1_per_GPa": -1.7, "kinetic_energy_and_motion": "O 95%"}, {"frequency_cm-1": 313, "symmetry": "E", "allowed_in": "Raman and infrared", "gruneisen_parameter": -0.04, "slope_cm-1_per_GPa": -0.2, "kinetic_energy_and_motion": "O 75%, Te 20%"}, {"frequency_cm-1": 323, "symmetry": "A2", "allowed_in": "infrared", "gruneisen_parameter": 0.77, "slope_cm-1_per_GPa": 3.8, "kinetic_energy_and_motion": "Te 43%, Zn 32%, O 24%"}, {"frequency_cm-1": 332, "symmetry": "E", "allowed_in": "Raman and infrared", "gruneisen_parameter": -0.21, "slope_cm-1_per_GPa": -1.1, "kinetic_energy_and_motion": "O 82%, V 15%; bends VO₄ groups"}, {"frequency_cm-1": 343, "symmetry": "E", "allowed_in": "Raman and infrared", "gruneisen_parameter": 0.1, "slope_cm-1_per_GPa": 0.5, "kinetic_energy_and_motion": "O 85%; bends VO₄ groups"}, {"frequency_cm-1": 380, "symmetry": "E", "allowed_in": "Raman and infrared", "gruneisen_parameter": 0.82, "slope_cm-1_per_GPa": 4.7, "kinetic_energy_and_motion": "O 76%, V 18%; bends VO₄ groups"}, {"frequency_cm-1": 402, "symmetry": "E", "allowed_in": "Raman and infrared", "gruneisen_parameter": 0.63, "slope_cm-1_per_GPa": 3.9, "kinetic_energy_and_motion": "O 75%; bends VO₄ groups"}, {"frequency_cm-1": 427, "symmetry": "A2", "allowed_in": "infrared", "gruneisen_parameter": 0.83, "slope_cm-1_per_GPa": 5.4, "kinetic_energy_and_motion": "O 78%; bends VO₄ groups"}, {"frequency_cm-1": 438, "symmetry": "A1", "allowed_in": "Raman", "gruneisen_parameter": 0.81, "slope_cm-1_per_GPa": 5.4, "kinetic_energy_and_motion": "O 84%; bends VO₄ groups"}, {"frequency_cm-1": 475, "symmetry": "E", "allowed_in": "Raman and infrared", "gruneisen_parameter": 0.7, "slope_cm-1_per_GPa": 5.0, "kinetic_energy_and_motion": "O 97%"}, {"frequency_cm-1": 496, "symmetry": "A2", "allowed_in": "infrared", "gruneisen_parameter": 1.02, "slope_cm-1_per_GPa": 7.7, "kinetic_energy_and_motion": "O 93%; stretches Zn–O"}, {"frequency_cm-1": 537, "symmetry": "E", "allowed_in": "Raman and infrared", "gruneisen_parameter": 0.57, "slope_cm-1_per_GPa": 4.6, "kinetic_energy_and_motion": "O 83%"}, {"frequency_cm-1": 565, "symmetry": "A1", "allowed_in": "Raman", "gruneisen_parameter": 0.65, "slope_cm-1_per_GPa": 5.6, "kinetic_energy_and_motion": "O 99%"}, {"frequency_cm-1": 611, "symmetry": "E", "allowed_in": "Raman and infrared", "gruneisen_parameter": 0.46, "slope_cm-1_per_GPa": 4.3, "kinetic_energy_and_motion": "O 94%; stretches Te–O and Zn–O"}, {"frequency_cm-1": 637, "symmetry": "A2", "allowed_in": "infrared", "gruneisen_parameter": 0.48, "slope_cm-1_per_GPa": 4.6, "kinetic_energy_and_motion": "O 89%; stretches Te–O"}, {"frequency_cm-1": 696, "symmetry": "E", "allowed_in": "Raman and infrared", "gruneisen_parameter": 0.72, "slope_cm-1_per_GPa": 7.6, "kinetic_energy_and_motion": "O 94%; stretches Zn–O and Te–O"}, {"frequency_cm-1": 718, "symmetry": "A1", "allowed_in": "Raman", "gruneisen_parameter": 0.48, "slope_cm-1_per_GPa": 5.2, "kinetic_energy_and_motion": "O 99%; stretches Te–O and Zn–O"}, {"frequency_cm-1": 805, "symmetry": "E", "allowed_in": "Raman and infrared", "gruneisen_parameter": 0.62, "slope_cm-1_per_GPa": 7.5, "kinetic_energy_and_motion": "O 69%, V 31%; stretches V–O antisymmetrically"}, {"frequency_cm-1": 819, "symmetry": "A2", "allowed_in": "infrared", "gruneisen_parameter": 0.3, "slope_cm-1_per_GPa": 3.8, "kinetic_energy_and_motion": "O 70%, V 30%; stretches V–O antisymmetrically"}, {"frequency_cm-1": 835, "symmetry": "E", "allowed_in": "Raman and infrared", "gruneisen_parameter": 0.57, "slope_cm-1_per_GPa": 7.3, "kinetic_energy_and_motion": "O 72%, V 27%; stretches V–O antisymmetrically"}, {"frequency_cm-1": 836, "symmetry": "A1", "allowed_in": "Raman", "gruneisen_parameter": 0.48, "slope_cm-1_per_GPa": 6.0, "kinetic_energy_and_motion": "O 75%, V 25%; stretches V–O antisymmetrically"}, {"frequency_cm-1": 862, "symmetry": "A2", "allowed_in": "infrared", "gruneisen_parameter": 0.09, "slope_cm-1_per_GPa": 1.1, "kinetic_energy_and_motion": "O 95%; stretches V–O"}, {"frequency_cm-1": 864, "symmetry": "A1", "allowed_in": "Raman", "gruneisen_parameter": 0.0, "slope_cm-1_per_GPa": -0.1, "kinetic_energy_and_motion": "O 91%; stretches V–O"}], "bulk_modulus_GPa": 66, "percent_change_of_axes_for_1_percent_of_volume": {"a": 0.42, "c": 0.15}}, "ground_state": {"method": "r²SCAN", "program": "dft", "energy_above_hull_meV_per_atom": 0, "magnetic_order": "none"}, "notes_on_the_results": {"notes": ["The line at 29 cm⁻¹ moves too unevenly on the two sides to have a single slope. Squeezing and stretching give Grüneisen parameters of −9.19 and −15.41. Any other figure for such a line is the mean of the two sides', and counts as no value.", "The line at 21 cm⁻¹ would turn imaginary within the range of volume, so its slope holds only close to the relaxed crystal.", "Its harmonic spectrum, by frozen waves, has a mode of 14i cm⁻¹ at q = (0, 0, 1/4), so the crystal may distort at 0 K, and all of this is for the undistorted structure."]}, "run_times": {"this_property": ["r²SCAN relaxation in a fixed cell, 5 runs (23 atoms, 144 k-points): from 25 s (3 steps) to 38 s (6 steps) on 16 vCPUs (AMD EPYC), summing to 2.6 min.", "r²SCAN DFPT Γ-point phonons with their ground state, 3 runs (23 atoms, 36 k-points): 30 to 46 s each on 16 vCPUs (AMD EPYC), summing to 1.9 min.", "Together these used 71 vCPU-minutes."]}}